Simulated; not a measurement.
{"formula": "ZrPt2Ag", "space_group": "I4/mmm", "property": "optical response and colour of a metal", "method": {"name": "r²SCAN", "program": "dft", "known_error": "In our tests on 21 metals, its reflectance near 633 nm missed the measured one by 4 percentage points in the median, but by 19 to 28 in copper, TiN and AuAl₂, and in an earlier test by 38 in VN."}, "notes": ["The spectrum is that of independent particles, without local fields or spin–orbit coupling. The free electrons' damping isn't calculated, but taken as 0.1 eV. The transitions between bands are smeared by 0.1 eV, and their lifetimes, which would smooth peaks and dips, are left out.", "A reflectance is a flat surface's at normal incidence, and the colour is that of its mirror reflection in daylight. They and ε are means over polarisations. The film is free-standing and has that mean ε, and the sunlight is AM1.5G. The sphere is far smaller than the wavelength, and a value for a range is a mean over photon energy.", "r²SCAN puts the filled d bands of Ag too high, so any transitions from them begin too low, in a true metal by some tenths of an eV.", "The lowest plasmon is taken as the first energy at which ε₁ rises through zero with an ε₂ under 2, or under 5 if that zero is sharp. The strongest peak of energy loss can lie far higher. Over 8 eV ε₁ often grazes zero, so the plasmon can be many eV wide, and another zero could have counted. Its energy hasn't been tested against measurement."], "values": {"unscreened_plasma_energy_of_free_electrons_eV": 4.7, "least_unscreened_plasma_energy_over_polarisations_eV": 4.26, "polarisation_of_plasmon_and_onset": "along c", "lowest_plasmon_eV": 11.94, "interband_onset_eV": 0.76, "reflectance_percent": {"450 nm": 56, "550 nm": 54, "633 nm": 53, "650 nm": 53}, "permittivity_at_633_nm": {"ε1": 9.1, "ε2": 26}, "interband_ε2": {"0.5 eV": 1.1, "0.75 eV": 2.7, "1 eV": 6.5, "1.25 eV": 22, "1.5 eV": 29, "2 eV": 25, "3 eV": 17, "5 eV": 13}, "colour_CIELAB": {"L*": 79, "a*": -2, "b*": -1, "C*": 2}, "sunlight_absorbed_by_an_opaque_piece_percent": 46, "daylight_through_a_10_nm_film_percent": 17, "width_of_hyperbolic_range_eV": 0.16, "absorption_of_a_small_sphere_in_water_um2_per_um3": {"400 to 700 nm": 10, "700 to 1350 nm": 4.2}, "mean_interband_ε2_from_800_to_2500_nm": 12}, "structure": {"cell": {"a": 4.112, "c": 7.949}, "sites": [["Zr", "2a", 0, 0, 0], ["Pt", "4d", 0, 0.5, 0.25], ["Ag", "2b", 0, 0, 0.5]], "relaxed_in": "r²SCAN", "starting_structure": "a calculated one from the Alexandria database"}, "ground_state": {"method": "r²SCAN", "program": "dft", "energy_above_hull_meV_per_atom": 63, "magnetic_order": "none"}, "notes_on_the_results": {"notes": ["The free electrons' plasma energy is 4.70 eV (4.3 across c and 5.5 along c). The plasmon is given for light polarised along c, where the crystal conducts best. That polarisation's ε₁ first rises through zero at 1.04 eV, but with an ε₂ of 6.1 that is too damped to count as a plasmon. The lowest zero that is sharp, or has little loss, is the plasmon at 11.94 eV.", "Up to 8 eV, the mean ε₂ of the transitions between bands has a local peak of 29 at 1.5 eV. For light polarised along c, the ε₂ of the transitions between bands first reaches 1 at 0.76 eV. A clear window, in which it stays under 1 just above the plasmon, is looked for only where the plasmon lies under 5 eV.", "At 633 nm, by axis, ε is 6.9 + 32i across c and 14 + 13i along c. Depending on the polarisation, it reflects 58% across c and 42% along c, a contrast of 16 points.", "Between 0.5 and 5 eV, a small sphere of it in water absorbs with its most prominent peak at 0.99 eV, where its cross-section for each volume is 6.9 μm² per μm³ and ε is −3.3 + 5.8i for the polarisation that absorbs most. By 5 eV that cross-section has risen further, to 43. The sphere's plasmon needs ε₁ near −3.5 and a small ε₂.", "From 0.79 eV to 0.95 eV the crystal is hyperbolic: ε₁ is negative for one polarisation and positive for another, and in both larger in size than ε₂. The loss matters least at 0.88 eV, where ε is 16 + 7.6i across c and −13 + 5.9i along c. Its lower end is set by the positive ε₁, and just beyond it ε is 7.6 + 7.6i across c. Its upper end is set by the negative ε₁, and just beyond it ε is −5.6 + 5.7i along c."]}, "run_times": {"this_property": ["r²SCAN single point with independent-particle optics (4 atoms, 864 k-points, 70 bands, k·p interpolation between the k-points): 40 s on 4 vCPUs (AMD EPYC)."]}}